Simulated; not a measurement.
{"formula": "Tl5InCl6", "space_group": "C2/m", "property": "Bader charges", "method": {"name": "r²SCAN+rVV10, with Bader's analysis of the density", "program": "our DFT code", "known_error": "In our tests on over 100 crystals, our DFT code's and VASP's mean charges of an element differed by 0.01 e in the median, and by about 0.3 e at most, in perchlorates, where our DFT code's match a calculation with all the electrons."}, "notes": ["A Bader charge is not an oxidation state: in a salt it's usually smaller, and in an alloy it also counts how the atoms share the space.", "Our own script averages the atoms' charges, and gives any maximum of the density on a bond between two like atoms of a non-metal or metalloid to those atoms.", "The values leave out spin–orbit coupling.", "The remaining notes are on the crystal's structure and ground state.", "Without spin–orbit coupling, the gap in r²SCAN+rVV10 of a halide of Tl or Pb is typically about 10% too narrow.", "With spin–orbit coupling a gap in r²SCAN+rVV10 is usually too narrow, so it needn't be nearer the real one than the gap without."], "structure": {"cell": {"a": 7.784, "b": 13.482, "c": 7.787, "beta": 109.47}, "sites": [["Tl", "2a", 0, 0, 0], ["Tl", "4g", 0, 0.3325, 0], ["Tl", "4h", 0, 0.1663, 0.5], ["In", "2d", 0, 0.5, 0.5], ["Cl", "4i", 0.2519, 0, 0.7504], ["Cl", "8j", 0.2486, 0.3341, 0.7487]], "relaxed_in": "r²SCAN+rVV10", "starting_structure": "a calculated one from the Alexandria database"}, "values": {"mean_charges_e": {"Tl": 0.73, "In": 0.79, "Cl": -0.74}, "mean_basin_volumes_Å3": {"Tl": 32.0, "In": 30.9, "Cl": 32.4}}, "ground_state": {"method": "r²SCAN+rVV10", "program": "our DFT code", "energy_above_hull_meV_per_atom": 55, "magnetic_order": "none"}, "run_times": {"this_property": ["Our DFT code, r²SCAN+rVV10 single point with Bader charges (12 atoms, 108 k-points): 13 s on 16 vCPUs (Intel Xeon)."]}}